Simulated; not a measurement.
{"formula": "KNa2TaS4", "space_group": "Pmn2_1", "property": "Bader charges", "method": {"name": "r²SCAN+rVV10, with Bader's analysis of the density", "program": "our DFT code", "known_error": "In our tests on over 100 crystals, our DFT code's and VASP's mean charges of an element differed by 0.01 e in the median, and by about 0.3 e at most, in perchlorates, where our DFT code's match a calculation with all the electrons."}, "notes": ["Sites are numbered by element in the order of the structure's list, and are given only where an element's atoms differ by 0.05 e or more.", "A Bader charge is not an oxidation state: in a salt it's usually smaller, and in an alloy it also counts how the atoms share the space.", "Our own script averages the atoms' charges, and gives any maximum of the density on a bond between two like atoms of a non-metal or metalloid to those atoms.", "The values leave out spin–orbit coupling.", "The remaining notes are on the crystal's structure and ground state.", "The gap in r²SCAN+rVV10 is typically 20 to 30% too narrow, by our tests."], "values": {"mean_charges_e": {"K": 0.83, "Na": 0.87, "Ta": 2.1, "S": -1.17}, "charges_of_unlike_sites_e": {"S1": -1.15, "S2": -1.13, "S3": -1.19}, "mean_basin_volumes_Å3": {"K": 21.3, "Na": 10.0, "Ta": 14.5, "S": 37.2}}, "structure": {"cell": {"a": 10.663, "b": 6.369, "c": 6.021}, "sites": [["K", "2a", 0, 0.1822, 0], ["Na", "4b", 0.2504, 0.2462, 0.5183], ["Ta", "2a", 0, 0.6626, 0.4302], ["S", "2a", 0, 0.3134, 0.5051], ["S", "2a", 0, 0.6804, 0.0545], ["S", "4b", 0.189, 0.7997, 0.541]], "relaxed_in": "r²SCAN+rVV10", "starting_structure": "a calculated one from the Alexandria database"}, "ground_state": {"method": "r²SCAN+rVV10", "program": "our DFT code", "energy_above_hull_meV_per_atom": 24, "magnetic_order": "none"}, "run_times": {"this_property": ["Our DFT code, r²SCAN+rVV10 single point with Bader charges (16 atoms, 90 k-points): 47 s on 4 vCPUs (Intel Xeon)."]}}